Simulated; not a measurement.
{"formula": "LiYW2O8", "space_group": "P2/c", "property": "lattice thermal conductivity", "of": {"temperature_K": 600}, "method": {"name": "the phonons' Boltzmann equation with three-phonon, four-phonon and isotope scattering, and wave-like tunnelling between branches, on forces from r²SCAN", "program": "The DFT code, phono3py 4.13 and FourPhonon 1.3, with our own scripts for the force constants", "known_error": "In our tests near 300 K, some in PBEsol, crystals that were too anharmonic for this method or had imaginary modes came out at 0.3 to 4 times the measured value."}, "notes": ["The crystal is taken as perfectly ordered, and any mixing of its elements on one kind of site, as in a solid solution, would usually lower the conductivity, and greatly if their masses differ widely.", "An element's sites are numbered in the order in which the structure lists them.", "Wavevectors q are in the reciprocal axes of the conventional cell.", "The values leave out spin–orbit coupling.", "The remaining notes are on the crystal's structure and ground state.", "In a wide-gap oxide of Ti, V, Nb, Ta, Mo or W, the gap in r²SCAN is typically 0 to 15% below the measured edge of absorption, by our tests."], "caution": "Some of these results are doubtful; see the notes after them.", "values": {"conductivity_W_per_m_K": null}, "structure": {"cell": {"a": 4.973, "b": 5.891, "c": 10.895, "beta": 113.89}, "sites": [["Li", "2e", 0, 0.2466, 0.25], ["Y", "2f", 0.5, 0.8113, 0.25], ["W", "4g", 0.266, 0.3204, 0.018], ["O", "4g", 0.1489, 0.3923, 0.5954], ["O", "4g", 0.2256, 0.1309, 0.1363], ["O", "4g", 0.2861, 0.1334, 0.893], ["O", "4g", 0.3515, 0.4132, 0.387]], "relaxed_in": "r²SCAN", "starting_structure": "a calculated one from the Materials Project"}, "ground_state": {"method": "r²SCAN", "program": "dft", "energy_above_hull_meV_per_atom": 0, "magnetic_order": "none"}, "notes_on_the_results": {"notes": ["The conductivity isn't settled, since at 600 K the calculated widths of its phonons are on average 9.1% of their frequencies, and we trust this perturbation theory only up to 8%. The fitted force constants give no imaginary phonon.", "The solution itself came to 1.33 W/(m K), as a mean over directions. That and the figures below may be far off, and count as no values. In our tests, crystals that were too anharmonic mostly came out at 0.4 to 0.9 times their measured conductivities, but CuI at 4 times. The force constants were fitted to the forces in 70 randomly displaced supercells, with Born charges found by perturbation theory with r²SCAN.", "By direction, the solution came to 1.63 W/(m K) along a, 1.02 along b and 1.43 along c, and its principal values are 1.02, 1.32 and 1.64. The lowest lies along b.", "The heat capacity is 3.11 MJ/(m³ K). In displacements as large as classical thermal motion's, the cubic forces are 21% of the harmonic ones. The strongest bonds set that figure, which says little of a loosely held atom. Over all the modes, most of which carry little heat, the phonons' widths are on average 9.1% of their frequencies. Four-phonon collisions make 19% of the scattering of those that carry the heat.", "Half of the heat is carried by phonons below 69 cm⁻¹, and nine tenths below 788, in a spectrum that reaches 930. Half is carried by free paths of over 1.7 nm, in modes that hold 3.1% of the heat capacity. Half is carried by phonons that are faster than 2.1 km/s, and half by those that live longer than 1.00 ps. These medians follow whichever modes still carry the heat, so more scattering can raise them.", "By frequency, in steps of 100 cm⁻¹ from zero, the shares of the heat are 61, 13, 5, 3, 2, 2, 3, 3 and 8%, with 1% above 900. By branch, counted from the lowest at each wavevector, the first 6 carry 11, 18, 9, 11, 7 and 3%, and the other 66 together 42%.", "These are the 8 modes with the largest shares of the heat on this mesh of 315 wavevectors, each with its number of equivalent wavevectors, its frequency, speed and lifetime, and their joint share: branch 2 at q = (0, 1/7, 0), ×2, 25 cm⁻¹, 2.9 km/s, 11 ps, 2.7%; branch 4 at q = (1/9, 0, −1/5), ×2, 43 cm⁻¹, 5.0 km/s, 2.8 ps, 1.7%; branch 2 at q = (1/9, 1/7, −1/5), ×4, 33 cm⁻¹, 2.7 km/s, 5.2 ps, 1.6%; branch 4 at q = (1/9, 0, 0), ×2, 44 cm⁻¹, 4.6 km/s, 2.9 ps, 1.5%; branch 1 at q = (0, 1/7, 1/5), ×4, 20 cm⁻¹, 2.9 km/s, 3.9 ps, 1.4%; branch 2 at q = (1/9, 0, 0), ×2, 24 cm⁻¹, 2.9 km/s, 6.5 ps, 1.4%; branch 1 at q = (1/9, 0, −1/5), ×2, 18 cm⁻¹, 2.7 km/s, 7.3 ps, 1.3%; branch 4 at q = (1/9, 1/7, −1/5), ×4, 52 cm⁻¹, 4.0 km/s, 1.9 ps, 1.3%. The modes nearest Γ also stand for the longer waves that the mesh misses, so their shares, and those of the lowest frequencies, depend on the mesh. The four-phonon rates are sampled at random, so the lifetime and share of a mode that is scattered mostly that way can be far off.", "It would be 14% higher without four-phonon scattering, the same with one isotope of each element, and 1% lower by relaxation times, which treat every collision as resisting the flow. Tunnelling between modes gives 49% of it, or 0.66 W/(m K), which is left out of the shares of the heat above. Our own correction for the longest sound waves, which phono3py's mesh samples poorly, gives 5% of the conductivity. In grains of 100 nm, whose walls scatter every phonon, it is 1.29 W/(m K), or 97% as much. That includes 0.66 W/(m K) of tunnelling, which was calculated again with the walls' scattering added to the modes' widths. Of the heat in those grains, tunnelling aside, half is carried below 75 cm⁻¹ and nine tenths below 790, and the lowest three branches carry 36%. With tunnelling, the conductivity within such a grain is 1.58 W/(m K) along a, 0.99 along b and 1.41 along c. Tunnelling isn't calculated again for the mean values without four-phonon scattering and with one isotope of each element, but is held at 0.66 W/(m K).", "By the fitted force constants, the lowest optical mode at Γ is 31 cm⁻¹, with 53% of its kinetic energy on W, 35% on O (15% on O4 and 14% on O3) and 11% on Y; and the lowest mode of the waves that double the cell, at q = (0, 1/2, 0), is 9 cm⁻¹, with 62% of its kinetic energy on W, 23% on O (12% on O4) and 12% on Y. Under 40 cm⁻¹ the fit can be off by tens of cm⁻¹, and can hide a weak instability. A mode can be low because its atoms are heavy, so these shares needn't show which atom is held most loosely.", "At 600 K its phonons are strongly damped. Heat then also shifts their frequencies, which is left out, and can change the value by a third or more.", "A separate calculation of its harmonic spectrum, by frozen waves, found no imaginary mode at its own wavevectors."]}, "run_times": {"this_property": ["Drawing of randomly displaced supercells: 3 s on 4 vCPUs (AMD EPYC).", "r²SCAN single point, 74 runs: from 9 s (72 atoms, 2×2×2 k-mesh) to 27 s (120 atoms, 6 k-points) on 16 vCPUs (AMD EPYC), summing to 19 min.", "r²SCAN DFPT permittivity and Born charges with their ground state (24 atoms, 36 k-points, further k-points of its own for the field's response): 14 s on 16 vCPUs (AMD EPYC).", "phono3py and FourPhonon, phonon Boltzmann transport with three-phonon scattering and randomly sampled four-phonon processes, after a fit of force constants to given forces (24 atoms, 315 three-phonon q-points): 9.2 min on 16 vCPUs (AMD EPYC).", "Together these used 7.7 vCPU-hours."]}}